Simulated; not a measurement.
{"formula": "In8Bi", "space_group": "I4/mmm", "property": "orbital make-up of the electronic states", "method": {"name": "r²SCAN, with Löwdin's projections of the states", "program": "our DFT code", "known_error": "In our tests on 61 crystals, our DFT code and VASP agreed within 0.05 eV on a centre and 1 point on a share nine times in ten, but another choice of orbitals often changes a share by 10 to 60% of itself, and typically moves a centre by 0.1 eV, or by 0.3 for an early metal's d and 0.7 for a metal's p."}, "notes": ["Our DFT code projects the states on free atoms' orbitals, made orthogonal by Löwdin's method, and our own script averages over energy, so counts and shares are approximate.", "A shell's centre is the mean energy of the middle 80% of its filled states, over all its element's atoms, and its marks are the means around their 10% and 90% points. Its count includes its share of the bonds, so a formally empty shell has one too.", "Energies are from the Fermi level, and states are counted down to −17 eV. A shell may have gaps between its marks, so its centre is a mean and needn't be a level. Weight in a distant band can pull a mark far out, and the centre too.", "Densities of states are of both spins, and are converged to about 5%, except beside narrow peaks and in dips. Those at the Fermi level are averaged over about 0.1 eV, so beside a steep edge they take in its tail.", "The rest of the states lies in shells that aren't named, such as most elements' outer s, or in no orbital, as between the atoms.", "These states are calculated without spin–orbit coupling, which would split Bi 6p and In 5p."], "values": {"filled_shells": {"In 5s": {"electrons_per_atom": 1.4, "centre_eV": -4.47, "lower_mark_eV": -8.0, "upper_mark_eV": -1.1}, "In 5p": {"electrons_per_atom": 1.7, "centre_eV": -3.52, "lower_mark_eV": -8.2, "upper_mark_eV": -0.5}, "Bi 6s": {"electrons_per_atom": 1.8, "centre_eV": -10.65, "lower_mark_eV": -12.3, "upper_mark_eV": -4.4}, "Bi 6p": {"electrons_per_atom": 3.0, "centre_eV": -2.85, "lower_mark_eV": -6.7, "upper_mark_eV": -0.5}}, "states_at_the_fermi_level_per_eV_per_atom": 0.47, "mean_states_per_eV_per_atom_in_ranges_from_the_fermi_level": {"−1.5 to 0 eV": 0.46, "−0.3 to 0 eV": 0.48, "0 to 0.3 eV": 0.48, "0 to 1.5 eV": 0.49}, "shares_at_the_fermi_level_percent": {"In 5p": 62, "In 5s": 22, "Bi 6p": 12, "Bi 6s": 1, "the rest": 2}, "states_at_the_fermi_level_per_eV_per_atom_of_its_element": {"In 5s": 0.12, "In 5p": 0.33, "Bi 6s": 0.042, "Bi 6p": 0.51}}, "structure": {"cell": {"a": 12.1, "c": 3.366}, "sites": [["In", "8h", 0.3317, 0.3317, 0], ["In", "8i", 0.3337, 0, 0], ["Bi", "2a", 0, 0, 0]], "relaxed_in": "r²SCAN", "starting_structure": "a calculated one from the Alexandria database"}, "ground_state": {"method": "r²SCAN", "program": "our DFT code", "energy_above_hull_meV_per_atom": 73, "magnetic_order": "none"}, "notes_on_the_results": {"notes": ["Within 1.5 eV of the Fermi level the density of states, per eV and atom and averaged over about 0.1 eV, is highest (0.52) at +1.05 eV. Within 1.5 eV of the Fermi level it is lowest (0.40) at −1.15 eV.", "The remaining notes are on the crystal's structure and ground state.", "Another structure of this formula, one from Alexandria in space group I4/mmm too but with its atoms arranged differently, lies 14 meV per atom below the crystal."]}, "run_times": {"this_property": ["Our DFT code, r²SCAN single point with density of states (9 atoms, 11×11×11 k-mesh, 20×20×20 k-mesh for the density of states): 50 s on 16 vCPUs (AMD EPYC)."]}}